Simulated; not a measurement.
{"formula": "ZrGe2O6", "space_group": "C2/c", "property": "point defect", "of": {"defect": "Al on Zr's site"}, "method": {"name": "r²SCAN supercell at one k-point, searched from several starting structures in PBEsol, relaxed in VASP, given its energies by single points in our DFT code, corrected for its size, and set against HSE06's band edges", "program": "VASP 6.6.1 for the supercells' structures, with our DFT code for their energies, our DFT code for the band edges and the permittivity, and pydefect 0.10.1 for the correction", "known_error": "Twenty-four acceptors' levels were 0.26 eV from measured ones on average, and mostly too deep; formation energies were 0.5 eV off for Schottky and Frenkel pairs, nearly all in halides, and a like calculation of neutral oxygen vacancies was 0.8 eV off. All those tests but the oxygen vacancies' had VASP's energies for the supercells, and not our DFT code's. The cells weren't relaxed again in our DFT code, which would usually change the energies only slightly. A capture's relaxation and emission peak are more sensitive to that."}, "notes": ["Charges from +1 to −1 were calculated, in a supercell of 72 atoms whose images lie 10.2 Å apart. There, at one mean-value k-point, away from Γ, VASP relaxed eleven defect structures with PBEsol, and then, with r²SCAN, the best at each charge that the defect held. A relaxation stops, often at its first step in the second functional, once it is predicted to gain under 4 meV more in the first or 8 meV in the second, and that gain is counted. One that runs out of steps may have up to 50 meV left. The size correction (after Kumagai and Oba) uses a static permittivity of 7.7 to 9.5 by axis.", "This Al has no valence electron left to give once the defect's charge is −1, so at +1 the further holes are on the host's atoms. Only the nearest neighbours are listed, so longer bonds may be left out. HSE06 often makes so wide a gap too narrow, by a few tenths of an eV or, in the widest, by over 2 eV, so levels may lie further from one edge or both than is given, and one just inside the true gap may be missed. The edges' error also passes into the formation energies of charged states, and of those with a shallow or localised carrier.", "The remaining notes are on the crystal's structure and ground state.", "The gap in r²SCAN is typically 20 to 30% too narrow, by our tests."], "caution": "Some of these results are doubtful; see the notes after them.", "structure": {"cell": {"a": 10.239, "b": 9.358, "c": 5.659, "beta": 109.38}, "sites": [["Zr", "4e", 0, 0.1094, 0.25], ["Ge", "8f", 0.2014, 0.4182, 0.2507], ["O", "8f", 0.1159, 0.0618, 0.6303], ["O", "8f", 0.1339, 0.492, 0.9538], ["O", "8f", 0.1455, 0.2426, 0.23]], "relaxed_in": "r²SCAN", "starting_structure": "a calculated one from the Alexandria database"}, "values": {"host_band_gap_eV": 6.05, "stable_charges": null, "transition_levels": [{"charges": "+1/0", "above_valence_band_eV": null, "below_conduction_band_eV": null}, {"charges": "0/-1", "above_valence_band_eV": null, "below_conduction_band_eV": null}], "formation_energy_with_fermi_level_at_valence_band_top_eV": {"+1": null, "0": 2.33, "-1": 3.93}, "formation_energy_with_fermi_level_in_mid_gap_eV": 0.9, "growth_for_these_energies": {"favours_the_defect": "most", "chemical_potentials_from_elements_at_0_K_eV": {"Al": -6.67, "Zr": -9.15}, "in_equilibrium_with": ["the phases into which the crystal would decompose, in its place", "O₂ gas at 1000 K and 1 bar", "solid GeO₂ from the Materials Project", "solid ZrGeO₄ from the Materials Project", "solid Al₂GeO₅ (structure by analogy)"]}, "unpaired_electrons": {"+1": null, "0": 1, "-1": 0}, "capture_of_a_carrier": {"charge_before": 0, "captures": "electron", "zero_phonon_line_eV": 4.45, "relaxation_energy_eV": null, "mean_phonon_energy_meV": null, "huang_rhys_factor": null, "classical_barrier_to_nonradiative_capture_eV": null, "emission_peak_if_radiative_eV": null, "emission_width_at_300_K_eV": null}}, "ground_state": {"method": "r²SCAN", "program": "our DFT code", "energy_above_hull_meV_per_atom": 69, "magnetic_order": "none"}, "notes_on_the_results": {"notes": ["Aligned by the mean electrostatic potential, HSE06's valence-band top lies 0.83 eV below r²SCAN's, and its conduction-band bottom 0.37 eV above r²SCAN's, whose gap is 4.86 eV with the supercell's settings. Unless it is said below, a deep level stays put while those edges move, so its depth changes by that edge's shift.", "The formation energies and levels are from single points in our DFT code with r²SCAN, at the same k-point, on the structures that VASP relaxed: the perfect cell's and the defect's at charges of +1, 0 and −1. The elements' energies are our DFT code's too, as the chemical potentials are. The structures, the spins, the orbitals that decide which states count and the relaxation that follows a capture are VASP's. So are r²SCAN's own gap and band edges above, and the energy by which the perfect crystal traps a carrier, which therefore compares only roughly with the energies here.", "At a charge of −1, it has 6 O at 1.84 to 2.07 Å, where Zr had 6 O at 1.97 to 2.23 Å. At a charge of 0, with one unpaired electron and 90% of the atoms' spin on two O, it has 6 O at 1.88 to 1.95 Å, where Zr had 6 O at 1.97 to 2.23 Å. At a charge of +1, it has 6 O at 1.86 to 2.03 Å, where Zr had 6 O at 1.97 to 2.23 Å, and lies 0.3 Å off the site, and 2 O atoms have moved 0.9 Å off their sites, and two O have formed a bond of 1.54 Å.", "These energies put the crystal 69 meV per atom above its competing phases of other formulas, so it is taken as level with them, which narrows the chemical potentials' range or fixes them.", "At a charge of 0 the defect can capture an electron from the conduction-band bottom, which frees 4.45 eV. The energy that the atoms then give to phonons is too sensitive to the small forces that were left on the initial structure, so it isn't given, and nor is what follows from it. Any error in HSE06's gap passes into these energies. The electron is taken from its band's edge, though by this method it first traps itself in this crystal, by 0.37 eV, which would lower the zero-phonon line by as much.", "O₂ is taken as no richer than at 1000 K and 1 bar, and all else is at 0 K. With the Fermi level less than 2.12 eV below the conduction-band bottom its energy is below zero, so it would form until it had pushed the Fermi level back. No growth is in equilibrium with so unstable a crystal. Its own atoms' chemical potentials are on average 0.07 eV higher than those that are used, and one element's may be many times that, which would shift the formation energies, but not the levels.", "With two or more holes, this defect may have a lower structure than the search found, since two O atoms can then bond, and not every pair was tried. So the values that this is likeliest to change aren't given, and the others are for the structures that were found."]}, "run_times": {"this_property": ["Our DFT code, r²SCAN single point (18 atoms, 36 k-points): 9 s on 4 vCPUs (AMD EPYC).", "Our DFT code, HSE06 single point with band energies (18 atoms, 24 k-points, bands at 1 k-point): 59 s on 16 vCPUs (AMD EPYC).", "Our DFT code, r²SCAN single point with band energies (18 atoms, 75 k-points, bands at 4 k-points): 16 s on 4 vCPUs (AMD EPYC).", "Our DFT code, r²SCAN DFPT Γ-point phonons, permittivity and Born charges with their ground state (18 atoms, 36 k-points, further k-points of its own for the field's response): 51 s on 16 vCPUs (AMD EPYC).", "pydefect, finite-size charge corrections, 12 runs: 2 to 3 s each on 4 vCPUs (AMD EPYC), summing to 35 s.", "Our DFT code, r²SCAN single point, 4 runs (72 atoms, 1 k-point): from 28 s (charged cell) to 58 s (spin-polarised) on 4 vCPUs (Intel Xeon), summing to 2.4 min.", "Its runs, timed or not, include those on the perfect crystal, and any on an element, but not those behind its hull of competing phases."]}}